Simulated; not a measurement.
{"formula": "LiScSnF6", "space_group": "P312", "property": "band gap", "method": {"name": "HSE06, without phonons or spin–orbit coupling, but for the values that name the coupling", "program": "dft"}, "notes": ["The change that spin–orbit coupling makes to the gap is from HSE06 made self-consistent with it."], "values": {"band_gap_eV": 5.68, "gap_type": "indirect", "valence_top_at": "A", "conduction_bottom_at": "M", "least_direct_gap_eV": 5.84, "least_direct_gap_at": "M", "band_gap_with_spin_orbit_eV": 5.62, "least_direct_gap_with_spin_orbit_eV": 5.78}, "structure": {"cell": {"a": 5.293, "c": 5.182}, "sites": [["Li", "1a", 0, 0, 0], ["Sc", "1c", "1/3", "2/3", 0], ["Sn", "1f", "2/3", "1/3", 0.5], ["F", "6l", 0.0303, 0.3359, 0.7851]], "relaxed_in": "r²SCAN", "starting_structure": "a calculated one from the Alexandria database"}, "ground_state": {"method": "r²SCAN", "program": "dft", "energy_above_hull_meV_per_atom": 60, "band_gap_eV": 4.74, "band_gap_with_spin_orbit_eV": 4.69, "magnetic_order": "none"}, "notes_on_the_results": {"on_the_method": {"known_error": "In our tests on ten ionic halides to which it gave 4 to 6 eV, HSE06 was 1.1 to 2.6 eV narrower than the measured band gap."}}, "run_times": {"this_property": ["HSE06 single point with band energies (9 atoms, 4×4×4 k-mesh, bands at 2 k-points): 28 s on 16 vCPUs (Intel Xeon).", "HSE06 single point (9 atoms, 4×4×4 k-mesh): 12 s on 16 vCPUs (Intel Xeon).", "HSE06+SOC single point (9 atoms, 4×4×4 k-mesh): 24 s on 16 vCPUs (Intel Xeon).", "Together these used 17 vCPU-minutes."]}}